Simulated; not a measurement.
{"formula": "Na11Zn2O8", "space_group": "Pmm2", "property": "plasma frequency and Fermi velocity", "method": {"name": "r²SCAN", "program": "The DFT code and BoltzTraP2 26.3.1", "known_error": "In our tests on 28 metals, its plasma frequencies missed the measured ones by 13% in the median and were mostly too high, most of all in the magnets Fe and FeSn, at 1.7 and 2.6 times the measured."}, "notes": ["BoltzTraP2 interpolated the bands from 325 irreducible k-points. The sums over the Fermi surface are at 300 K, without spin–orbit coupling. The plasma frequency is Drude's, unscreened. All electrons are taken to have one mean free path λ, which isn't calculated. Correlations that make electrons heavier are left out.", "These are the figures of the magnetic order that is given, and can change much with that order.", "The remaining notes are on the crystal's structure and ground state.", "Without a U, r²SCAN can turn an insulating oxide or halide with moments into a metal.", "r²SCAN can give a metal moments that are too large, or that the real one lacks, and can choose the wrong order."], "caution": "The crystal's structure or ground state is in some doubt; see the notes after the results.", "values": {"plasma_frequency_eV": 0.4, "rms_fermi_velocity_1e5_m_per_s": 0.54, "resistivity_times_mean_free_path_1e-16_ohm_m2": 187, "lowest_plasma_frequency_eV": 0.27, "highest_plasma_frequency_eV": 0.46, "resistivity_times_mean_free_path_along_best_axis_1e-16_ohm_m2": 143, "resistivity_times_mean_free_path_along_worst_axis_1e-16_ohm_m2": 369, "spin_polarisation_of_current_percent": -99}, "structure": {"cell": {"a": 7.303, "b": 7.359, "c": 5.379}, "sites": [["Na", "1a", 0, 0, 0], ["Na", "1a", 0, 0, 0.4926], ["Na", "1d", 0.5, 0.5, 0.6741], ["Na", "4i", 0.2389, 0.3001, 0.0887], ["Na", "4i", 0.2888, 0.2098, 0.5785], ["Zn", "1b", 0, 0.5, 0.5939], ["Zn", "1c", 0.5, 0, 0.0695], ["O", "2e", 0.2564, 0, 0.2613], ["O", "2f", 0.2357, 0.5, 0.428], ["O", "2g", 0, 0.2582, 0.7683], ["O", "2h", 0.5, 0.2308, 0.8794]], "relaxed_in": "r²SCAN", "starting_structure": "a calculated one from the Open Quantum Materials Database"}, "ground_state": {"method": "r²SCAN", "program": "dft", "energy_above_hull_meV_per_atom": 61, "magnetic_order": "ferromagnetic"}, "notes_on_the_results": {"notes": ["The plasma frequency is 0.46 eV along b, 0.44 along a and 0.27 along c, with a root mean square of 0.40.", "The resistivity times λ is 143 × 10⁻¹⁶ Ω m² along a, 158 along b and 369 along c, with a harmonic mean of 187.", "The mean plasma frequency is 0.02 eV for the majority spin and 0.40 eV for the minority spin, which add in squares. In these sums the two spins have 0.00 and 0.29 states per eV and atom. With one relaxation time, the current's spin polarisation is 99%, in favour of the minority spin.", "The remaining notes are on the crystal's structure and ground state.", "The ground state's Fermi level lies about 0.1 eV below a gap of about 2.1 eV, with 1 hole between them for every 21 atoms. A functional without exact exchange, or a high symmetry, can spread out a carrier that the real crystal traps."]}, "run_times": {"this_property": ["r²SCAN single point with band energies, 5 runs (21 atoms, 360 k-points, spin-polarised): from 69 s (bands at 54 k-points) to 2.6 min (bands at 320 k-points) on 16 vCPUs (Intel Xeon), summing to 10 min.", "BoltzTraP2, band interpolation and Boltzmann transport, 3 runs (21 atoms, 11 bands): from 3 s (54 irreducible k-points) to 5 s (325 irreducible k-points) on 4 vCPUs (AMD EPYC), summing to 12 s.", "Together these used 2.8 vCPU-hours."]}}